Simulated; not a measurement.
{"material": "amorphous SiO₂/largely crystalline HfO₂ with an oxide layer of 75% Ge and 25% Po", "family": "dipole layers between amorphous silica and largely crystalline hafnia", "design": {"dopant": "Po", "codopant": "Ge", "share": 75}, "added_cations_1e14_per_cm2": {"Ge": 5.44, "Po": 1.81}, "method": "Learned potentials made this structure. NEP89 quenched the two films, and PET-MAD relaxed them, and then, with every mass set to 25 u, melted the middle of the stack at 5000 K, held it at 3200 K for 4.5 ps, cooled it to 1400 K in 9 ps and then to 100 K, and relaxed it. r²SCAN at 500 eV (PAW, Γ point, dipole correction) then relaxed it for up to 12 steps, towards 0.12 eV/Å. Atoms tagged 0 stayed where the potentials put them, and those tagged 2 moved as one body. The undoped stacks' and crystalline oxides' values were calculated beforehand in the DFT code, with the same PAW files. A threshold shift is the vacuum step of a blank, which is the same stack with a layer of HfO₂, less this stack's.", "check_against_measurements": "This method missed its check: for six elements, differences between mean shifts were 0.32 V off, where 0.25 was allowed and predicting no change gives 0.44. That supports a large change's direction, and not its size. The other quantities are unchecked. No measured shift was compared for Ge. No measured shift was compared for Po.", "limits": "There is no silicon channel, gate metal or fixed charge, and the layer was put at the interface by hand. The potentials have no explicit long-range electrostatics. PET-MAD's energies favour large dipoles more than r²SCAN's do, so it probably exaggerates differences between layers. The slab's free faces can set its gap. The melt's height is fixed by an assumed volume for each oxide, which the added thickness mostly repeats.", "note": "This is one small glass. Its step scatters from glass to glass by 0.6 to 1.2 V, depending on the layer, so only the mean of many is a prediction. A state's shares are as the DFT code divides it among the atoms, and another division would give other shares.", "zero_of_the_shifts": "The blank only adds HfO₂ to HfO₂, which should shift nothing, yet its vacuum step lies 0.26 ± 0.05 V from that of the stack with no layer, for an unknown cause. So the zero of these shifts is unsure by about that much, and those from the blank were mostly more negative than the measured ones.", "threshold_shift_of_all_cells_V": {"mean": -0.609, "standard_error": 0.074, "cells": 126, "mean_from_the_stack_with_no_layer": -0.348}, "r2SCAN": {"vacuum_step_hafnia_less_silica_eV": 0.348, "slab_gap_eV": 2.611, "highest_filled_state_shares": {"Si": 0.0, "O": 0.95, "Hf": 0.03, "Po": 0.0, "Ge": 0.01}, "lowest_empty_state_shares": {"Si": 0.12, "O": 0.57, "Hf": 0.0, "Po": 0.02, "Ge": 0.29}, "threshold_shift_V": -2.18, "largest_force_left_eV_per_angstrom": 0.131, "dopants": {"Ge": {"effective_coordination_number": 4.03, "oxygen_bond_angstrom": 1.778, "share_of_its_oxygens_on_Si": 0.36, "share_of_its_oxygens_on_Hf": 0.41}, "Po": {"effective_coordination_number": 3.67, "oxygen_bond_angstrom": 2.088, "share_of_its_oxygens_on_Si": 0.14, "share_of_its_oxygens_on_Hf": 0.43}}, "Si_O_Si_bridges": 44, "oxygens_on_one_Si": 8, "O_O_bonds": 0}, "structure_from_the_learned_potentials": {"cell_angstrom": [10.5, 10.5, 29.0], "elements": "Si O O O O Si O Si O O O O O O O O Si O O O O Si Si O Si Si Si Si O O O O O O O O O Si O O O Si Si O O O Si O Si Si Si Si O O Si O O O O O O O Si Si O O Si Si O Si O O Hf O O O Hf O O Hf O Hf Hf Hf O O O Hf Hf Hf O O O O O O O O O O O Hf O Hf Hf O O O Hf Hf O Hf O Hf O O O O O Hf Hf O O O O O Hf O O O O Hf Hf O Hf O O O O O O O Hf Hf O Po O Ge O O Ge O O Po O O O O O Ge O Ge O O O Ge Ge O", "tags": "111110011001101000000000011101110111111111001001100110110110101100000001212111111121211212121212122122221121111111212222212221112212211122221222111111111111111111111111", "positions_angstrom": [[1.69, 8.448, 12.634], [6.295, 3.5, 11.168], [0.161, 9.009, 12.671], [1.823, 7.157, 11.66], [4.052, 0.139, 10.165], [8.188, 0.898, 6.657], [1.486, 5.811, 5.008], [2.662, 0.318, 10.968], [8.751, 7.312, 13.168], [5.612, 6.841, 7.005], [10.018, 4.666, 8.268], [8.384, 3.278, 9.74], [9.164, 4.614, 13.452], [2.063, 1.444, 7.628], [8.422, 9.229, 10.447], [3.98, 1.221, 5.68], [5.26, 0.381, 6.251], [0.76, 6.857, 7.324], [5.217, 0.581, 7.851], [10.128, 4.132, 5.761], [8.543, 2.496, 6.984], [6.962, 6.324, 7.804], [1.515, 7.2, 5.918], [6.756, 0.891, 5.845], [4.861, 9.972, 8.959], [2.699, 6.041, 10.861], [9.714, 2.47, 10.186], [8.819, 1.284, 12.925], [9.312, 0.175, 5.683], [2.468, 1.837, 11.499], [8.298, 5.462, 11.159], [1.158, 3.546, 13.117], [3.102, 7.544, 6.131], [2.761, 4.508, 11.405], [4.931, 2.268, 13.185], [2.607, 9.706, 12.132], [6.224, 9.353, 9.595], [10.311, 3.546, 13.99], [1.509, 10.478, 9.89], [10.22, 1.599, 8.934], [6.663, 5.378, 9.152], [6.206, 2.218, 12.201], [1.259, 4.335, 5.722], [4.125, 8.691, 8.266], [1.864, 5.866, 9.45], [7.865, 5.227, 6.938], [2.407, 1.551, 5.998], [6.65, 5.738, 13.012], [8.268, 5.793, 12.76], [0.943, 5.465, 8.145], [9.067, 4.085, 7.017], [7.75, 9.158, 8.949], [6.38, 0.762, 11.419], [0.387, 9.993, 7.548], [9.382, 8.742, 13.611], [9.342, 1.449, 11.406], [1.448, 0.438, 5.302], [8.387, 10.1, 13.054], [7.503, 2.169, 13.17], [7.754, 7.709, 8.236], [0.47, 3.38, 10.641], [8.077, 10.421, 8.003], [7.366, 4.428, 10.3], [1.742, 3.291, 11.655], [0.643, 8.482, 5.365], [5.111, 9.277, 5.926], [0.287, 9.986, 5.924], [4.492, 8.036, 6.809], [2.027, 2.975, 5.264], [0.948, 0.635, 8.549], [1.867, 4.512, 7.225], [0.279, 3.965, 15.44], [8.442, 9.766, 22.453], [1.5, 9.732, 16.32], [4.561, 9.759, 23.939], [6.53, 9.526, 16.338], [9.984, 0.992, 19.861], [6.318, 2.552, 15.963], [3.958, 9.003, 15.837], [2.129, 6.251, 18.348], [3.091, 8.081, 18.499], [4.691, 7.965, 19.858], [0.607, 1.004, 23.55], [2.088, 9.89, 18.777], [7.326, 1.017, 22.17], [6.544, 6.768, 15.942], [5.881, 4.654, 17.606], [5.858, 1.012, 23.564], [7.35, 6.221, 18.09], [3.199, 6.25, 22.459], [3.452, 9.802, 20.344], [1.752, 9.752, 23.977], [8.86, 2.762, 17.062], [4.561, 6.253, 23.941], [3.41, 6.27, 20.305], [1.753, 6.249, 23.978], [8.812, 5.681, 16.697], [7.006, 6.265, 23.991], [1.756, 2.75, 23.977], [8.399, 7.926, 18.405], [4.611, 4.509, 21.976], [0.609, 8.002, 23.554], [4.607, 1.007, 21.978], [0.608, 4.502, 23.553], [2.105, 2.721, 18.791], [9.852, 1.941, 13.955], [4.564, 2.761, 23.933], [0.641, 6.326, 19.669], [7.055, 2.921, 17.913], [9.864, 8.023, 19.859], [0.732, 2.828, 20.195], [4.94, 1.034, 19.83], [3.163, 4.486, 18.43], [9.829, 4.487, 19.911], [9.854, 1.016, 21.966], [0.529, 4.293, 18.09], [9.858, 8.01, 21.971], [4.611, 8.001, 21.981], [9.811, 9.765, 23.924], [5.858, 4.512, 23.566], [8.444, 6.265, 22.459], [8.121, 4.495, 18.835], [7.329, 8.013, 22.173], [7.007, 2.763, 23.986], [7.004, 9.763, 23.983], [8.66, 9.856, 20.225], [4.738, 4.6, 19.803], [5.949, 6.207, 19.821], [2.08, 1.002, 22.162], [9.812, 6.26, 23.932], [5.867, 2.936, 19.721], [8.442, 2.766, 22.455], [3.197, 9.753, 22.46], [0.414, 8.535, 18.138], [7.247, 9.65, 18.259], [1.56, 6.843, 16.515], [9.856, 4.514, 21.97], [2.084, 8.0, 22.169], [7.329, 4.518, 22.175], [2.08, 4.501, 22.164], [8.746, 2.596, 20.297], [9.814, 2.762, 23.926], [5.86, 8.009, 23.568], [3.197, 2.753, 22.455], [9.098, 10.459, 17.572], [4.7, 1.656, 15.248], [4.091, 6.517, 16.601], [9.752, 4.239, 16.818], [6.488, 1.037, 18.345], [8.762, 6.303, 20.406], [10.259, 9.449, 16.753], [0.915, 1.08, 18.354], [3.596, 3.205, 15.701], [5.133, 5.194, 15.534], [9.574, 8.916, 15.187], [5.828, 7.947, 18.112], [0.735, 9.793, 20.246], [5.908, 9.68, 19.901], [4.287, 6.548, 11.035], [5.298, 6.829, 12.504], [3.432, 2.731, 20.349], [7.053, 9.648, 11.532], [6.078, 8.442, 12.296], [4.395, 6.638, 13.946], [3.47, 1.045, 18.397], [2.384, 8.189, 15.787], [5.41, 8.137, 16.369], [2.028, 8.004, 14.105]]}, "structure_after_r2SCAN": {"cell_angstrom": [10.5, 10.5, 29.0], "elements": "Si O O O O Si O Si O O O O O O O O Si O O O O Si Si O Si Si Si Si O O O O O O O O O Si O O O Si Si O O O Si O Si Si Si Si O O Si O O O O O O O Si Si O O Si Si O Si O O Hf O O O Hf O O Hf O Hf Hf Hf O O O Hf Hf Hf O O O O O O O O O O O Hf O Hf Hf O O O Hf Hf O Hf O Hf O O O O O Hf Hf O O O O O Hf O O O O Hf Hf O Hf O O O O O O O Hf Hf O Po O Ge O O Ge O O Po O O O O O Ge O Ge O O O Ge Ge O", "tags": "111110011001101000000000011101110111111111001001100110110110101100000001212111111121211212121212122122221121111111212222212221112212211122221222111111111111111111111111", "positions_angstrom": [[1.662, 8.522, 12.583], [6.263, 3.543, 11.147], [0.124, 9.084, 12.518], [1.847, 7.26, 11.576], [4.04, 0.153, 10.146], [8.188, 0.898, 6.657], [1.486, 5.811, 5.008], [2.661, 0.372, 10.965], [8.738, 7.37, 13.047], [5.612, 6.841, 7.005], [10.018, 4.666, 8.268], [8.378, 3.304, 9.729], [9.079, 4.648, 13.362], [2.063, 1.444, 7.628], [8.412, 9.276, 10.439], [3.98, 1.221, 5.68], [5.26, 0.381, 6.251], [0.76, 6.857, 7.324], [5.217, 0.581, 7.851], [10.128, 4.132, 5.761], [8.543, 2.496, 6.984], [6.962, 6.324, 7.804], [1.515, 7.2, 5.918], [6.756, 0.891, 5.845], [4.861, 9.972, 8.959], [2.702, 6.1, 10.829], [9.721, 2.513, 10.18], [8.784, 1.364, 12.927], [9.312, 0.175, 5.683], [2.46, 1.908, 11.447], [8.24, 5.517, 11.105], [1.09, 3.563, 13.113], [3.102, 7.544, 6.131], [2.727, 4.59, 11.44], [4.885, 2.371, 13.192], [2.598, 9.79, 12.148], [6.224, 9.365, 9.572], [10.232, 3.628, 13.976], [1.514, 10.488, 9.885], [10.232, 1.62, 8.936], [6.633, 5.369, 9.116], [6.15, 2.279, 12.204], [1.259, 4.335, 5.722], [4.125, 8.691, 8.266], [1.855, 5.87, 9.432], [7.865, 5.227, 6.938], [2.407, 1.551, 5.998], [6.584, 5.862, 12.956], [8.206, 5.861, 12.704], [0.943, 5.465, 8.145], [9.067, 4.085, 7.017], [7.748, 9.161, 8.952], [6.332, 0.838, 11.385], [0.387, 9.993, 7.548], [9.37, 8.798, 13.485], [9.352, 1.526, 11.421], [1.448, 0.438, 5.302], [8.351, 10.173, 12.971], [7.456, 2.221, 13.156], [7.754, 7.709, 8.236], [0.467, 3.446, 10.614], [8.077, 10.421, 8.003], [7.337, 4.441, 10.279], [1.72, 3.353, 11.659], [0.643, 8.482, 5.365], [5.111, 9.277, 5.926], [0.287, 9.986, 5.924], [4.492, 8.036, 6.809], [2.027, 2.975, 5.264], [0.948, 0.635, 8.549], [1.867, 4.512, 7.225], [0.123, 4.186, 15.405], [8.207, 10.452, 22.266], [1.371, 10.118, 16.07], [4.326, 10.446, 23.752], [6.327, 10.383, 16.024], [9.803, 1.728, 19.69], [6.166, 3.172, 15.899], [3.784, 9.436, 15.474], [1.859, 6.852, 18.247], [2.878, 8.717, 18.266], [4.479, 8.649, 19.629], [0.372, 1.691, 23.363], [1.848, 10.53, 18.597], [7.092, 1.704, 21.983], [6.184, 7.408, 15.714], [5.592, 5.276, 17.473], [5.623, 1.698, 23.376], [7.057, 6.876, 17.74], [2.964, 6.937, 22.272], [3.239, 10.483, 20.129], [1.517, 10.439, 23.79], [8.752, 3.263, 17.21], [4.326, 6.94, 23.754], [3.196, 6.937, 20.109], [1.518, 6.936, 23.791], [8.424, 6.02, 16.292], [6.771, 6.952, 23.804], [1.521, 3.437, 23.79], [8.173, 8.494, 18.171], [4.376, 5.196, 21.788], [0.374, 8.689, 23.367], [4.372, 1.694, 21.791], [0.373, 5.189, 23.366], [1.903, 3.357, 18.608], [9.788, 2.015, 13.991], [4.329, 3.448, 23.745], [0.401, 6.986, 19.582], [6.88, 3.582, 17.869], [9.61, 8.68, 19.698], [0.494, 3.504, 19.983], [4.723, 1.662, 19.654], [2.932, 5.105, 18.277], [9.576, 5.204, 19.739], [9.619, 1.703, 21.779], [0.285, 5.024, 17.923], [9.623, 8.697, 21.783], [4.376, 8.688, 21.794], [9.576, 10.452, 23.737], [5.623, 5.199, 23.378], [8.209, 6.952, 22.272], [7.888, 5.266, 18.634], [7.094, 8.7, 21.986], [6.772, 3.45, 23.798], [6.769, 10.45, 23.796], [8.437, 10.557, 19.893], [4.515, 5.278, 19.622], [5.702, 6.92, 19.512], [1.845, 1.689, 21.975], [9.577, 6.947, 23.745], [5.634, 3.592, 19.58], [8.207, 3.453, 22.268], [2.962, 10.44, 22.273], [0.206, 9.199, 18.052], [7.131, 10.327, 18.057], [1.098, 7.424, 16.504], [9.621, 5.2, 21.782], [1.85, 8.687, 21.982], [7.094, 5.206, 21.988], [1.846, 5.188, 21.977], [8.479, 3.302, 20.102], [9.58, 3.448, 23.739], [5.625, 8.696, 23.381], [2.962, 3.44, 22.268], [8.898, 10.896, 17.074], [4.612, 2.128, 15.318], [3.496, 6.93, 16.327], [9.534, 4.736, 16.667], [6.319, 1.677, 18.205], [8.53, 6.992, 20.254], [10.145, 9.837, 16.497], [0.714, 1.721, 18.155], [3.478, 3.752, 15.509], [4.732, 5.663, 15.44], [9.488, 9.022, 15.046], [5.608, 8.711, 17.803], [0.519, 10.512, 20.093], [5.711, 10.313, 19.709], [4.298, 6.585, 10.858], [5.265, 6.925, 12.349], [3.198, 3.35, 20.154], [7.055, 9.75, 11.522], [6.049, 8.536, 12.221], [4.155, 6.791, 13.624], [3.309, 1.694, 18.145], [2.281, 8.458, 15.709], [5.348, 8.947, 16.046], [1.865, 8.053, 14.066]]}, "run_times": ["melt and quench of 2 cells with the learned potential PET-MAD, 64 runs (168 atoms): 3,401 to 5,595 s each on 4 vCPUs (AMD EPYC, Intel Xeon).", "r²SCAN relaxation, 128 runs (168 atoms): 415 to 2,333 s each on 16 vCPUs (AMD EPYC, Intel Xeon).", "HSE06 single point, 4 runs (168 atoms): 967 to 1,011 s each on 16 vCPUs (AMD EPYC)."]}